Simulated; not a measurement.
{"formula": "Sr2CoO3Cl", "space_group": "P2_1/m", "property": "band gap and magnetic moments under pressure", "method": {"name": "r²SCAN+U (U = 2.3 eV on Co), from cells of slightly less and more volume with the shape and atoms relaxed, at 0 K", "program": "dft", "known_error": "In our tests of r²SCAN on nine mostly stiff crystals without moments, the gap's dE/d ln V was on average 1.0 eV from the measured one and its dE/dP 7 meV per GPa, though a soft crystal's error per GPa can be many times that, and those tests say nothing of a magnet's slopes."}, "notes": ["The remaining notes are on the crystal's structure and ground state.", "A real form can lie above another if it is made at high pressure or temperature. DFT can also misrank two forms, as r²SCAN puts rutile above anatase, and hcp Co above bcc.", "In our tests on oxides, the gap in r²SCAN with a U missed measured ones by 0.5 eV on average, and was about as often too wide as too narrow.", "r²SCAN+U can choose the wrong magnetic order, or give one to a crystal that really has none.", "With a U, an order of the d orbitals can distort a crystal far more than it really does."], "caution": "Some of these results are doubtful; see the notes after them.", "structure": {"cell": {"a": 3.866, "b": 3.973, "c": 14.305, "beta": 90.62}, "sites": [["Sr", "2e", 0.2423, 0.25, 0.342], ["Sr", "2e", 0.2432, 0.25, 0.0987], ["Co", "2e", 0.2637, 0.25, 0.797], ["O", "2e", 0.2387, 0.25, 0.9258], ["O", "2e", 0.7365, 0.25, 0.2252], ["O", "2e", 0.7548, 0.25, 0.7702], ["Cl", "2e", 0.2532, 0.25, 0.5771]], "relaxed_in": "r²SCAN+U (U = 2.3 eV on Co)", "starting_structure": "a measured one from the Crystallography Open Database"}, "values": {"gap_slope_with_pressure_meV_per_GPa": null, "gap_slope_with_log_volume_eV": null, "least_direct_gap_slope_with_log_volume_eV": null, "log_moment_slope_with_log_volume": 0.15, "hydrostatic_bulk_modulus_GPa": 65.7}, "ground_state": {"method": "r²SCAN+U", "program": "dft", "energy_above_hull_meV_per_atom": 7, "band_gap_eV": 1.48, "magnetic_order": "antiferromagnetic"}, "notes_on_the_results": {"notes": ["With 2% less and more volume (steps of 0.02 in ln V), and the shape and atoms relaxed, in the same magnetic order, the pressure changes by +1.50 and −1.13 GPa, which is a bulk modulus of 65.7 GPa. Each 1% of volume changes a by 0.28%, b by 0.11% and c by 0.60%, and the angles too.", "The r²SCAN+U gap changes by −30 meV when squeezed and by +43 meV when stretched. Those make no single slope. The squeezed side alone gives a dE/d ln V of 1.48 eV and the stretched side 2.13, and neither counts as a result.", "The least direct gap changes by −15 meV when squeezed and by +23 meV when stretched. Those make no single slope. The squeezed side alone gives a dE/d ln V of 0.73 eV and the stretched side 1.16, and neither counts as a result.", "The integral of the spin density's size, which is 0.50 μB per atom, changes by −0.30% when squeezed and by +0.31% when stretched, so d ln m/d ln V is 0.15.", "The remaining notes are on the crystal's structure and ground state.", "The crystal's relaxation began in space group P4/nmm with 14 atoms in the primitive cell, and didn't keep that symmetry.", "The crystal lies 7 meV per atom above another structure of this formula, one from our own calculations in space group Ibca."]}, "run_times": {"this_property": ["r²SCAN+U relaxation in a fixed cell, 11 runs (28 atoms, 100 k-points, spin-polarised): from 47 s (1 step) to 3.2 min (8 steps) on 16 vCPUs (AMD EPYC), summing to 22 min.", "r²SCAN+U single point with band energies, 3 runs (28 atoms, 100 k-points, bands at 50 k-points, spin-polarised): 51 to 64 s each on 16 vCPUs (AMD EPYC), summing to 2.9 min.", "Together these used 6.5 vCPU-hours."]}}